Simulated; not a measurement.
{"formula": "SrV6O11", "space_group": "P2_1/m", "property": "effective masses", "method": {"name": "r²SCAN+U without spin–orbit coupling or phonons, as the bare bands' conductivity masses, averaged over each edge's carriers at 300 K", "program": "The DFT code and BoltzTraP2 26.3.1"}, "notes": ["A carrier's mass is the harmonic mean over directions.", "The distance to the next band is the least at one k-point, among the states within 0.1 eV of the edge.", "A density-of-states mass is that of one band with both spins which would hold as many carriers.", "The moments are held in their order, which a real crystal may have lost at 300 K. Another order, even of nearly the same energy, can halve or double a heavy mass.", "These masses can depend strongly on the U, and with the same U two codes differed by a quarter in one of our tests. Real carriers in such a crystal may hop as small polarons, which are left out.", "Coordinates of k are in the reciprocal axes of the conventional cell.", "The remaining notes are on the crystal's structure and ground state.", "The crystal's structure is within 0.1 Å of space group P6_3/mmc.", "In our tests on oxides, the gap in r²SCAN with a U missed measured ones by 0.5 eV on average, and was about as often too wide as too narrow.", "r²SCAN+U can choose the wrong magnetic order, or give one to a crystal that really has none.", "With a U, an order of the d orbitals can distort a crystal far more than it really does."], "caution": "Some of these results are doubtful; see the notes after them.", "structure": {"cell": {"a": 5.759, "b": 13.02, "c": 5.851, "beta": 119.4}, "sites": [["Sr", "2e", 0.1686, 0.25, 0.834], ["V", "2a", 0, 0, 0], ["V", "2b", 0.5, 0, 0], ["V", "2c", 0, 0, 0.5], ["V", "2e", 0.8312, 0.25, 0.1634], ["V", "4f", 0.4956, 0.6444, 0.4942], ["O", "2e", 0.1934, 0.25, 0.3507], ["O", "2e", 0.6495, 0.25, 0.3518], ["O", "2e", 0.6551, 0.25, 0.8197], ["O", "4f", 0.1505, 0.5827, 0.3234], ["O", "4f", 0.1751, 0.5914, 0.8374], ["O", "4f", 0.3285, 0.0814, 0.6762], ["O", "4f", 0.3314, 0.0804, 0.1473]], "relaxed_in": "r²SCAN+U (U = 1 eV on V)", "starting_structure": "a calculated one from the Materials Project"}, "values": {"electron_mass_mₑ": 5.0, "electron_masses_by_direction_mₑ": {"at 20° from a": 3.7, "along b": 6.0, "at 20° from the normal to the ab plane": 6.2}, "electron_density_of_states_mass_mₑ": 3.4, "effective_density_of_conduction_states_at_300_K_per_cm3": 1.6e+20, "conduction_bottom_at": "zone-boundary point k = (0.5, 0, 0)", "distance_to_the_next_conduction_band_of_its_spin_eV": 0.0, "distance_to_the_conduction_bottom_of_the_other_spin_eV": 0.73, "hole_mass_mₑ": 4.4, "hole_masses_by_direction_mₑ": {"normal to the bc plane": 2.4, "along c": 5.3, "along b": 13}, "hole_density_of_states_mass_mₑ": 3.0, "effective_density_of_valence_states_at_300_K_per_cm3": 1.3e+20, "valence_top_at": "zone-boundary point k = (0.5, 0, 0)", "distance_to_the_next_valence_band_of_its_spin_eV": 0.0, "distance_to_the_valence_top_of_the_other_spin_eV": 0.16}, "ground_state": {"method": "r²SCAN+U", "program": "dft", "energy_above_hull_meV_per_atom": 4, "magnetic_order": "ferrimagnetic"}, "notes_on_the_results": {"notes": ["The gap of these bands, 0.31 eV, is well under HSE06's, 1.43, but HSE06 can overstate the gaps of such compounds, so either may be the nearer.", "The real crystal may be a metal, without these band edges.", "The remaining notes are on the crystal's structure and ground state.", "The crystal's relaxation began in space group P6_3/mmc with 36 atoms in the primitive cell, and didn't keep that symmetry.", "Learned potentials relaxed some other structures of this formula and put them higher, and DFT didn't calculate them, so one may still be lower."], "on_the_method": {"known_error": "We have no test on magnets or on bands as narrow as its electrons' and holes', whose masses depend strongly on the functional and the U, and whose real carriers often hop as small polarons."}}, "run_times": {"this_property": ["r²SCAN+U single point with band energies, 5 runs (36 atoms, 120 k-points, spin-polarised): from 2.4 min (bands at 52 k-points) to 7.7 min (bands at 320 k-points) on 16 vCPUs, summing to 21 min.", "BoltzTraP2, band interpolation and Boltzmann transport (36 atoms, 18 bands, 427 irreducible k-points): 13 s on 4 vCPUs (AMD EPYC).", "Together these used 5.7 vCPU-hours."]}}